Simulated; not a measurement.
{"formula": "Rb3Cu2InF9", "space_group": "C2/m", "property": "magnetic ground state among collinear orders", "method": {"name": "r²SCAN+U (U = 3 eV on Cu)", "program": "dft", "known_error": "It can choose the wrong order, or give one to a crystal that really has none, and on three antiferromagnets of divalent Cu in our tests, r²SCAN with a U made the strongest coupling 1.3 to 1.9 times the measured one. Its competing phases and elements may have used any of our builds. Put on one zero, their energies agreed within 0.13 meV per atom in nine of ten, but about one magnetic run in fifty ended in another state."}, "notes": ["The moments are spins alone, and a site's is that within a sphere whose radius is about 0.4 of its atom's shortest bond.", "A label such as F1 counts that element's sites, in the structure's order.", "With a U, an order of the d orbitals can distort a crystal far more than it really does."], "caution": "Some of these results are doubtful; see the notes after them.", "values": {"magnetic_order": "ferromagnetic", "kind_of_order_is_decided_in_this_method": false, "net_moment_μB_per_formula_unit": 1.0, "magnetisation_T": 0.051, "site_moments_μB": {"Cu": 0.42, "F1": 0.07}, "spin_polarisation_at_fermi_level_percent": -100, "whole_band_gap_of_the_insulating_spin_eV": 2.78, "list_of_orders": [{"order": "parallel spins", "energy_meV_per_magnetic_atom": 0}, {"order": "spins opposed in none of the Cu–Cu pairs at 3.96 Å, none at 4.19 Å and all at 6.12 Å", "energy_meV_per_magnetic_atom": 1.5}, {"order": "spins opposed in none of the Cu–Cu pairs at 3.96 Å, half at 4.19 Å, half at 6.12 Å and none at 6.25 Å", "energy_meV_per_magnetic_atom": 2.7}, {"order": "spins opposed in none of the Cu–Cu pairs at 3.96 Å, half at 4.19 Å, half at 6.12 Å and all at 6.25 Å", "energy_meV_per_magnetic_atom": 2.7}, {"order": "spins opposed in all of the Cu–Cu pairs at 3.96 Å, all at 4.19 Å and none at 6.12 Å", "energy_meV_per_magnetic_atom": 83}]}, "structure": {"cell": {"a": 10.157, "b": 6.064, "c": 7.361, "beta": 92.72}, "sites": [["Rb", "2a", 0, 0, 0], ["Rb", "4i", 0.332, 0, 0.3149], ["Cu", "4i", 0.3342, 0, 0.8473], ["In", "2c", 0, 0, 0.5], ["F", "2b", 0, 0.5, 0], ["F", "4e", 0.25, 0.25, 0], ["F", "4i", 0.1737, 0, 0.6652], ["F", "8j", 0.0784, 0.2433, 0.3385]], "relaxed_in": "r²SCAN+U (U = 3 eV on Cu)", "starting_structure": "a calculated one from the Alexandria database"}, "ground_state": {"method": "r²SCAN+U", "program": "dft", "energy_above_hull_meV_per_atom": 39}, "notes_on_the_results": {"notes": ["By their coarse meshes of k-points, the list's energies can be several meV off.", "The polarisation is averaged over about 0.1 eV, and is negative since it favours the minority spin.", "The crystal's relaxation began in space group P-3m1 with 15 atoms in the primitive cell, and didn't keep that symmetry.", "The lowest calculated mixture of competing phases rests on the fitted energy of Cu, with which that metal's compounds are usually off by 0.1 eV for each of its atoms, and seldom by over 0.3. Alloys and other metal-rich compounds of Cu are left out in r²SCAN+U, and one of them might lower the mixture.", "The magnetic order is undecided, since the lowest states are too close to rank with confidence. One of them has opposed spins and no net moment, and the values are for another. The pairs that F bridges at over 140° are Cu–F–Cu at 3.96 Å (180°) and 4.19 Å (180°).", "This is the lowest state found from 16 collinear starts. The list's distances and energies, per Cu, are from rougher runs with fewer k-points, on the structure relaxed from parallel spins. With the full k-points, and relaxed only where that promised a gain, the best other state lies 1.4 meV per Cu higher. The list leaves out further states, from +4.4 up.", "The electrons with a U may settle in several states, and this is the lowest that a search found in this cell. The orbitals with a U have less symmetry than the starting structure, and the atoms were free to follow. A run that starts from free atoms' orbitals, with high parallel spins, ends instead in another metallic state. That lies 8 meV per atom above the lowest state that a search of the orbitals finds, with both on a starting guess that a learned potential had relaxed and DFT hadn't.", "It is a half-metal, with its gap in the majority spin.", "The crystal comes out as a metal with its U, which suits insulators: a U favours moments, and an order of charges or orbitals that would open a gap can be missed."]}}